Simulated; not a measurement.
{"formula": "Zn2SnGeP4", "space_group": "I-4", "property": "lattice thermal conductivity", "of": {"temperature_K": 600}, "method": {"name": "the phonons' Boltzmann equation with three-phonon, four-phonon and isotope scattering, and wave-like tunnelling between branches, on forces from r²SCAN", "program": "The DFT code, phono3py 4.13 and FourPhonon 1.3, with our own scripts for the force constants", "known_error": "In our test of r²SCAN near 300 K on 44 crystals that are bonded in three dimensions, it lay typically 13% above single crystals' measured values and 50% above polycrystals', and one in ten was off by a factor of 2."}, "notes": ["Sn and Ge are ordered here on sites with like surroundings, over which a real sample may mix them at random. The conductivity is the ordered model's. Scattering by disorder is left out, so the disordered alloy's may be several times lower, above all where it mixes unlike masses.", "The conductivity is a mean over directions, for the perfect lattice as it is at 0 K, whether or not that survives to this temperature.", "The force constants were fitted to the forces in 178 randomly displaced supercells, with Born charges found by perturbation theory with r²SCAN.", "The strongest bonds set the cubic forces' share, which says little of a loosely held atom.", "The carriers' medians are weighted by the heat that each mode carries, and that of the free path needn't be the product of the other two. These medians follow whichever modes still carry the heat, so more scattering can raise them.", "Branches are counted from the lowest at each wavevector.", "The phonons' mesh has 1,210 wavevectors, and a listed mode's share of the heat is that of all its equivalent wavevectors together. The modes nearest Γ also stand for the longer waves that the mesh misses, so their shares, and those of the lowest frequencies, depend on the mesh. The four-phonon rates are sampled at random, so the lifetime and share of a mode that is scattered mostly that way can be far off.", "Tunnelling between branches is in the conductivity, and is left out of the shares of the heat and of the medians.", "The grains' walls are taken to scatter every phonon. The values by axis within one grain have the bulk crystal's tunnelling.", "An element's sites are numbered in the order in which the structure lists them.", "Wavevectors q are in the reciprocal axes of the conventional cell.", "The values leave out spin–orbit coupling.", "The remaining notes are on the crystal's structure and ground state.", "The gap in r²SCAN is typically 20 to 30% too narrow, by our tests."], "structure": {"cell": {"a": 5.548, "c": 11.036}, "sites": [["Zn", "2a", 0, 0, 0], ["Zn", "2c", 0, 0.5, 0.25], ["Sn", "2b", 0, 0, 0.5], ["Ge", "2d", 0, 0.5, 0.75], ["P", "8g", 0.2349, 0.2417, 0.8694]], "relaxed_in": "r²SCAN", "starting_structure": "a calculated one from the Open Quantum Materials Database"}, "values": {"conductivity_W_per_m_K": 14, "conductivity_by_axis_W_per_m_K": {"a": 14, "b": 14, "c": 14}, "isotopically_pure_conductivity_W_per_m_K": 15, "conductivity_in_100_nm_grains_W_per_m_K": 6.0, "conductivity_by_axis_within_one_100_nm_grain_W_per_m_K": {"a": 6.1, "b": 6.1, "c": 5.6}, "frequency_below_which_heat_is_carried_in_100_nm_grains_cm-1": {"50%": 69, "90%": 132}, "percent_of_heat_by_the_lowest_three_branches_in_100_nm_grains": 76, "lattice_thermal_diffusivity_mm2_per_s": 7.6, "isochoric_heat_capacity_MJ_per_m3_K": 1.89, "heat_carriers": {"median_free_path_nm": 180, "median_speed_km_per_s": 2.9, "median_lifetime_ps": 52, "percent_of_heat_capacity_that_carries_half_the_heat": 0.84}, "frequency_below_which_heat_is_carried_cm-1": {"50%": 53, "90%": 91}, "percent_of_heat_by_frequency_cm-1": {"0 to 40": 30, "40 to 60": 33, "60 to 80": 23, "80 to 100": 6, "100 to 120": 3, "120 to 140": 2, "over 140": 4}, "percent_of_heat_by_branch": {"1": 33, "2": 30, "3": 26, "4": 1, "5": 1, "6": 2, "7 to 24": 7}, "modes_that_carry_the_most_heat": [{"branch": 3, "at": "q = (1/11, 0, 0)", "equivalent_wavevectors": 4, "frequency_cm-1": 29, "speed_km_per_s": 5.2, "lifetime_ps": 200, "percent_of_heat": 5.5}, {"branch": 3, "at": "q = (1/11, 0, 1/5)", "equivalent_wavevectors": 8, "frequency_cm-1": 47, "speed_km_per_s": 5.5, "lifetime_ps": 83, "percent_of_heat": 4.6}, {"branch": 3, "at": "q = (0, 0, 1/5)", "equivalent_wavevectors": 2, "frequency_cm-1": 32, "speed_km_per_s": 5.3, "lifetime_ps": 170, "percent_of_heat": 2.8}, {"branch": 1, "at": "q = (1/11, 0, 1/5)", "equivalent_wavevectors": 8, "frequency_cm-1": 22, "speed_km_per_s": 2.6, "lifetime_ps": 200, "percent_of_heat": 2.5}, {"branch": 3, "at": "q = (1/11, 1/11, 0)", "equivalent_wavevectors": 4, "frequency_cm-1": 44, "speed_km_per_s": 5.5, "lifetime_ps": 86, "percent_of_heat": 2.3}, {"branch": 3, "at": "q = (1/11, 1/11, 1/5)", "equivalent_wavevectors": 8, "frequency_cm-1": 59, "speed_km_per_s": 5.7, "lifetime_ps": 41, "percent_of_heat": 2.2}, {"branch": 2, "at": "q = (1/11, 0, 1/5)", "equivalent_wavevectors": 8, "frequency_cm-1": 30, "speed_km_per_s": 3.6, "lifetime_ps": 76, "percent_of_heat": 1.8}, {"branch": 1, "at": "q = (1/11, 1/11, 0)", "equivalent_wavevectors": 4, "frequency_cm-1": 21, "speed_km_per_s": 2.6, "lifetime_ps": 280, "percent_of_heat": 1.7}], "heat_capacity_weighted_anharmonic_linewidth_percent_of_frequency": 1.5, "cubic_forces_at_classical_thermal_displacements_percent_of_harmonic": 23, "four_phonon_percent_of_heat_carrying_phonons_scattering": 19, "tunnelling_percent_of_conductivity": 1}, "ground_state": {"method": "r²SCAN", "program": "dft", "energy_above_hull_meV_per_atom": 7, "magnetic_order": "none"}, "notes_on_the_results": {"notes": ["The conductivity would be 25% higher without four-phonon scattering, and 1% lower in the relaxation-time approximation.", "Our own correction for the longest sound waves, which phono3py's mesh samples poorly, gives 12% of the conductivity.", "By the fitted force constants, the lowest optical mode at Γ is 93 cm⁻¹, moving the atoms mostly perpendicular to c, with 49% of its kinetic energy on Zn (34% on Zn2 and 15% on Zn1), 23% on Sn, 18% on P and 10% on Ge; and the lowest mode of the waves that double the cell, at q = (1/2, 1/2, 0), is 68 cm⁻¹, moving the atoms mostly perpendicular to c, with 48% of its kinetic energy on Sn, 31% on Zn (29% on Zn1) and 20% on P.", "A separate calculation of its harmonic spectrum, by frozen waves, found no imaginary mode at its own wavevectors."]}, "run_times": {"this_property": ["Drawing of randomly displaced supercells: 2 s on 4 vCPUs (AMD EPYC).", "r²SCAN single point, 82 runs: from 6 s (40 atoms, 9 k-points) to 20 s (40 atoms, 24 k-points) on 16 vCPUs, summing to 13 min.", "r²SCAN single point, 100 runs: from 8 s (24 atoms, 9 k-points) to 26 s (32 atoms, 12 k-points) on 4 vCPUs (AMD EPYC), summing to 29 min.", "r²SCAN DFPT permittivity and Born charges with their ground state (8 atoms, 5×5×5 k-mesh, 9×9×9 k-mesh for the density and further k-points of its own for the field's response): 66 s on 16 vCPUs (AMD EPYC).", "phono3py and FourPhonon, phonon Boltzmann transport with three-phonon scattering and randomly sampled four-phonon processes, after a fit of force constants to given forces (8 atoms, 1,210 three-phonon q-points): 4.0 min on 16 vCPUs (AMD EPYC).", "Together these used 6.8 vCPU-hours."]}}